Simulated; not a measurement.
{"compound": "Mo(C5H12N2S)2(CO)4", "formula": "C14H24MoN4O4S2", "g_per_mol": 472.4, "ligands_with_charges_guessed_from_their_bond_lengths": {"C5H12N2S": "CN(C)C(=S)N(C)C, bound by 1 S", "CO": "[C-]#[O+], bound by 1 C"}, "crystal": "The start is a measured structure (at 98 K, Shupp et al., 2014, doi:10.1021/om500567y; COD 4084330). As it's used here, it's in P-1 and is made of molecules, with 2 C14H24MoN4O4S2 in a primitive cell.", "method": "Plane-wave PAW DFT in VASP 6.6.1, at 520 eV, without spin–orbit coupling. rev-vdW-DF2 relaxed the crystal, with its cell and in its starting symmetry unless a mode at Γ proved clearly unstable, and the free molecule. r²SCAN-D4, r²SCAN+rVV10 and, in all but the dearest crystals, PBE0-D4 are single points on those structures. The compound is taken to stay this crystal and to evaporate whole: melting, other crystal forms, the loss of a ligand and decomposition weren't calculated, so a value doesn't show that it can be sublimed. Each molecule is in a cube that keeps it over 9 Å from its images, with a dipole correction. The crystal's k-mesh is 2×2×2 for its energies, in a primitive cell of 9.8×9.7×13.2 Å. PBE0's exact exchange is cut off at 7 Å in both phases. No larger or smaller molecule was tried in the vapour. Its vibrations weren't calculated, so it has no vapour pressure, and the crystal's stability is untested.", "known_errors": ["In a check against measurements, rev-vdW-DF2 met our marks for enthalpies and temperatures, but missed our mark for changes between like compounds. They're mostly halides, carbonyls, cyclopentadienyls and β-diketonates, with no amide or alkoxide. Some vibrations, single points and gases' shapes were redone after its first scores.", "On 69 measured crystals the enthalpy's mean error was 13% in rev-vdW-DF2, 13% in r²SCAN-D4, 19% in r²SCAN+rVV10 and 11% in PBE0-D4, with biases of +8%, +3%, +17% and +3%. Part of that is the measurements', as two of one compound differ by 13% on average, in the 39 that have several. In rev-vdW-DF2 the change between 92 like pairs was off by 14 kJ/mol (81% of its mean size), with the right sign in 40 of the 53 changes of 10 kJ/mol or more.", "On 29, the kelvins at which a measured pressure is reached were off by 8%, 12%, 8% and 12%, in that order of methods, and the pressures by a mean 1.0, 1.6, 1.0 and 1.7 powers of ten. For the 16 metal-organics, hypothetical packings included, log10 of the calculated pressure over the measured one averaged +1.2, +1.9, +0.1 and +2.4, and 9 M(acac)3's entropies of sublimation were 12 to 20% too high, which r²SCAN+rVV10's high enthalpies offset.", "Hypothetical packings were off by 24% in 25 enthalpies and 15% in 6 temperatures, in rev-vdW-DF2. The worst temperature, ZrBr4's, was off by -44%.", "A second DFT program, our DFT code, repeated 44 early crystals' static energies on the same structures. It differed by a mean 1.5% in r²SCAN+rVV10, but was always lower in rev-vdW-DF2: by 4 to 7% for compounds with carbon, and by up to 18% for halides.", "In small crystals, 680 eV (six tested) or finer grids (five) moved the static energies by 0.6% at most. Another 3 Å on the least vacuum and the mesh's least repeat (eleven) moved them by up to 0.3%, or 2% in SbI3. A larger cell for the vibrations moved six crystals' entropies by up to 1.6%, and their lowest optical modes by up to 7%, but in 39 whose first cell had forces of over 0.04 eV/Å it moved the entropy by up to 6%, and in 17 of those a low mode by 10 to 58%. ", "For a random 30 early molecules of over 35 atoms, a longer search of the gas's shapes, from another seed, gained at most 0.6 kJ/mol (0.3% of the static energy). "], "spin": {"net_unpaired_electrons": "0", "about": "No other spin of the crystal's own molecule was calculated."}, "sublimation": [{"change": "Mo(C5H12N2S)2(CO)4, crystal → Mo(C5H12N2S)2(CO)4, gas", "static_energy_kJ_per_mol": {"rev-vdW-DF2": 177.8, "r²SCAN-D4": 164.5, "r²SCAN+rVV10": 185.0, "PBE0-D4": 158.2, "range": "26.8 kJ/mol, 16% of their mean size"}, "enthalpy_at_298_K_kJ_per_mol_guessed_as_2RT_less": {"rev-vdW-DF2": 172.8, "r²SCAN-D4": 159.5, "r²SCAN+rVV10": 180.1, "PBE0-D4": 153.3, "range": "26.8 kJ/mol, 16% of their mean size"}}], "parts_of_the_first_static_energy_kJ_per_mol": {"parting_the_rigid_molecules_in_rev-vdW-DF2": 188.7, "their_relaxing_in_the_gas_in_rev-vdW-DF2": -11.0, "the_D4_term_of_r²SCAN-D4": 83.7, "the_D4_term_of_PBE0-D4": 136.8}, "in_rev-vdW-DF2": {"mean_bonds_Å": {"measured": {"Mo–C": 1.991, "Mo–S": 2.607}, "relaxed_crystal": {"Mo–C": 1.987, "Mo–S": 2.607}, "gas": {"Mo–C": 1.993, "Mo–S": 2.619}}, "crystal": {"density_g_per_cm3": 1.541, "short_contacts_between_molecules_Å": {"O···H": 2.37, "C···H": 2.8, "S···H": 2.94}, "space_group": "P-1", "hall_symbol": "-P 1", "cell_Å_and_degrees": [9.736, 9.778, 13.155, 73.147, 70.372, 60.903], "fractional_sites": "Mo 0.6569 0.8125 0.2433; S 0.9354 0.6066 0.1466; S 0.6577 0.5492 0.3616; O 0.4254 0.7961 0.1290; O 0.8082 0.8973 0.3849; O 0.3176 0.0507 0.3565; O 0.6933 0.0979 0.0712; N 0.1801 0.6386 0.9901; N 0.9327 0.7805 0.9431; N 0.6762 0.6003 0.5477; N 0.8137 0.3417 0.5126; C 0.5196 0.7962 0.1657; C 0.7612 0.8561 0.3335; C 0.4483 0.9592 0.3176; C 0.6789 0.9897 0.1349; C 0.0185 0.6817 0.0190; C 0.7192 0.4963 0.4808; C 0.2745 0.6171 0.8781; C 0.2751 0.5852 0.0708; C 0.9747 0.9036 0.8656; C 0.7871 0.7790 0.9368; C 0.5239 0.7427 0.5577; C 0.7816 0.5793 0.6137; C 0.9140 0.2292 0.4354; C 0.7913 0.2701 0.6279; H 0.2045 0.6105 0.8310; H 0.3833 0.5037 0.8814; H 0.3131 0.7125 0.8374; H 0.1967 0.6354 0.1456; H 0.3696 0.6276 0.0370; H 0.3316 0.4544 0.0909; H 0.0262 0.8752 0.7816; H 0.8633 0.0150 0.8664; H 0.0616 0.9197 0.8911; H 0.7734 0.6755 0.9911; H 0.7991 0.7712 0.8518; H 0.6794 0.8878 0.9599; H 0.4489 0.7428 0.5116; H 0.5444 0.8503 0.5275; H 0.4604 0.7431 0.6449; H 0.9027 0.4850 0.5889; H 0.7332 0.5496 0.7017; H 0.7899 0.6916 0.6009; H 0.9503 0.2917 0.3547; H 0.8488 0.1677 0.4278; H 0.0226 0.1411 0.4651; H 0.6790 0.3514 0.6753; H 0.8939 0.2394 0.6615; H 0.7802 0.1608 0.6344"}, "gas": {"Mo(C5H12N2S)2(CO)4": {"search": "The learned potential OrbMol-v2 relaxed 72 shaken starts, with any groups turned, and no other isomer tried. DFT relaxed the shape that it has in the crystal's start, and the potential's lowest. The first ended lower, by 6.0 kJ/mol.", "ligand_atoms_at_bonding_distance": "Mo has 4 C and 2 S", "dipole_D": 10.94, "structure_Å": "Mo -1.083 0.217 0.237; S 0.860 -1.434 -0.439; S 0.527 0.348 2.274; O -2.940 -1.825 1.870; O 0.424 2.364 -1.584; O -3.133 2.443 1.052; O -2.834 -0.378 -2.291; N 1.467 -2.191 -2.921; N -0.604 -2.911 -2.166; N 1.464 2.821 1.688; N 3.038 1.231 2.293; C -2.215 -1.110 1.300; C -0.097 1.575 -0.890; C -2.358 1.606 0.759; C -2.176 -0.157 -1.336; C 0.539 -2.217 -1.916; C 1.727 1.537 2.058; C 1.725 -3.358 -3.759; C 2.498 -1.163 -2.975; C -1.205 -2.977 -3.496; C -1.434 -3.441 -1.094; C 0.172 3.451 1.927; C 2.386 3.603 0.870; C 3.515 -0.147 2.268; C 3.938 2.173 2.953; H 1.123 -4.207 -3.418; H 2.791 -3.629 -3.673; H 1.505 -3.162 -4.822; H 2.127 -0.240 -2.517; H 2.749 -0.978 -4.031; H 3.414 -1.479 -2.444; H -1.172 -3.998 -3.914; H -2.255 -2.658 -3.417; H -0.689 -2.288 -4.174; H -0.861 -3.465 -0.161; H -1.750 -4.462 -1.367; H -2.332 -2.822 -0.944; H -0.415 2.839 2.620; H -0.397 3.566 0.992; H 0.343 4.450 2.363; H 3.189 2.959 0.494; H 2.827 4.446 1.431; H 1.831 4.006 0.009; H 2.932 -0.731 1.547; H 3.432 -0.623 3.260; H 4.575 -0.139 1.967; H 3.390 3.076 3.247; H 4.786 2.458 2.307; H 4.344 1.700 3.863"}}}, "run_times": ["r²SCAN single point on a molecule, to choose its spin, in VASP (49 atoms): 87 s on 16 vCPUs (Intel Xeon).", "rev-vdW-DF2 relaxation of a crystal and its cell in VASP (98 atoms): 3,162 s on 16 vCPUs (AMD EPYC).", "single points on a crystal, up to r²SCAN+rVV10, in VASP (98 atoms): 592 s on 16 vCPUs (AMD EPYC).", "single points on a crystal, up to PBE0, in VASP (98 atoms): 4,321 s on 32 vCPUs (AMD EPYC).", "rev-vdW-DF2 single point on a molecule in its crystal's shape, in VASP (49 atoms): 171 s on 16 vCPUs (AMD EPYC).", "a search of a molecule's shapes, with the learned potential OrbMol-v2 (49 atoms): 265 s on 8 vCPUs (Intel Xeon).", "rev-vdW-DF2 relaxation of a molecule in VASP, 2 runs (49 atoms): 2,258 to 2,916 s each on 16 vCPUs (AMD EPYC).", "single points on a molecule, up to r²SCAN+rVV10, in VASP (49 atoms): 883 s on 16 vCPUs (Intel Xeon).", "single points on a molecule, up to PBE0, in VASP (49 atoms): 268 s on 16 vCPUs (Intel Xeon)."]}